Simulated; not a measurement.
{"series": "O (between the sites) paired with another guest in Rh", "what_changes": "the other guest", "about": "These values are gathered from the members' own records, and the series may have further members that aren't given here. A pair of members is compared in the methods that have both. The methods disagree on it if two put it in opposite orders, each by more than any stated margin, and it's otherwise too close to tell if one is within that margin. Signs are counted likewise. A percentage is null where the mean size is within the margin. Agreement between methods doesn't show that they're right.", "quantities": [{"quantity": "the greatest binding energy among the forms calculated, positive where the two attract, in eV", "methods_and_checks": ["Plane-wave PAW DFT in VASP 6.6.1, at 0 K and with no zero-point energy, in one periodic supercell of the ideal crystal. The learned potential PET-MAD proposed starts, and r²SCAN relaxed them. PBEsol and RPBE are single points on those structures, scaled to each one's own volume, and might themselves prefer others. All three share r²SCAN's corrections for a denser k-mesh and for elastic images. Against five measured pairs of substitutional metals in Cu and Ag, r²SCAN's mean error is 0.03 eV (29%), and it missed our mark on their differences, so close members may be out of order. It binds six measured pairs with interstitial guests in Nb and Ta 8 to 80% too weakly, which met our mark for two interstitials, and missed it for an interstitial with a substitutional guest. Compounds haven't been checked. In three tests in Al and Cu, a larger cell moved r²SCAN's values by 0.001 to 0.08 eV (2 to 60%)."], "members": [{"member": "Al (in place of Rh)", "note": "r²SCAN's are 1.76 Å apart. Its own record lists doubts.", "r²SCAN": 0.856, "PBEsol": 0.858, "RPBE": 0.799}, {"member": "C (between the sites)", "note": "r²SCAN's are 4.15 Å apart. Its own record lists doubts.", "r²SCAN": 0.023, "PBEsol": 0.025, "RPBE": 0.025}, {"member": "Cl (in place of Rh)", "note": "r²SCAN's are 2.30 Å apart. Its own record lists doubts.", "r²SCAN": 0.983, "PBEsol": 1.112, "RPBE": 1.002}, {"member": "Cu (in place of Rh)", "note": "r²SCAN's are 1.84 Å apart.", "r²SCAN": 0.344, "PBEsol": 0.374, "RPBE": 0.294}, {"member": "F (off-centre in a vacancy of Rh)", "note": "r²SCAN's are 2.22 Å apart. Its own record lists doubts.", "r²SCAN": 1.224, "PBEsol": 1.349, "RPBE": 1.179}, {"member": "H (between the sites)", "note": "r²SCAN's are 4.12 Å apart.", "r²SCAN": 0.008, "PBEsol": 0.008, "RPBE": 0.009}, {"member": "Mn (in place of Rh)", "note": "r²SCAN's are 1.81 Å apart.", "r²SCAN": 0.611, "PBEsol": 0.808, "RPBE": 0.656}, {"member": "N (between the sites)", "note": "r²SCAN's are 3.20 Å apart.", "r²SCAN": 0.213, "PBEsol": 0.041, "RPBE": 0.178}, {"member": "O (between the sites)", "note": "r²SCAN's are 3.21 Å apart. Its own record lists doubts.", "r²SCAN": 0.305, "PBEsol": 0.294, "RPBE": 0.298}, {"member": "Ru (in place of Rh)", "note": "r²SCAN's are 1.91 Å apart.", "r²SCAN": 0.14, "PBEsol": 0.139, "RPBE": 0.138}, {"member": "Ti (in place of Rh)", "note": "r²SCAN's are 1.87 Å apart. Its own record lists doubts.", "r²SCAN": 0.828, "PBEsol": 0.848, "RPBE": 0.797}], "agreement": {"margin": 0.02, "all methods": {"on_each_member's_sign": {"agree": 10, "disagree": 0, "too_close_to_tell": 1}, "on_each_pair's_order": {"agree": 50, "disagree": 1, "too_close_to_tell": 4}}, "PBEsol against r²SCAN": {"on_each_member's_sign": {"agree": 10, "disagree": 0, "too_close_to_tell": 1}, "on_each_pair's_order": {"agree": 51, "disagree": 1, "too_close_to_tell": 3}, "mean_difference": 0.0292, "mean_absolute_difference_as_percent_of_the_mean_size": 12.4, "mean_absolute_difference_in_changes_between_members_as_percent_of_their_mean_size": 21.0}, "RPBE against r²SCAN": {"on_each_member's_sign": {"agree": 10, "disagree": 0, "too_close_to_tell": 1}, "on_each_pair's_order": {"agree": 52, "disagree": 0, "too_close_to_tell": 3}, "mean_difference": -0.0145, "mean_absolute_difference_as_percent_of_the_mean_size": 5.3, "mean_absolute_difference_in_changes_between_members_as_percent_of_their_mean_size": 7.6}}}, {"quantity": "the binding energy of the closest form calculated (r²SCAN's lowest of any within 0.15 Å of the least distance), positive where the two attract, in eV", "methods_and_checks": ["Plane-wave PAW DFT in VASP 6.6.1, at 0 K and with no zero-point energy, in one periodic supercell of the ideal crystal. The learned potential PET-MAD proposed starts, and r²SCAN relaxed them. PBEsol and RPBE are single points on those structures, scaled to each one's own volume, and might themselves prefer others. All three share r²SCAN's corrections for a denser k-mesh and for elastic images. Against five measured pairs of substitutional metals in Cu and Ag, r²SCAN's mean error is 0.03 eV (29%), and it missed our mark on their differences, so close members may be out of order. It binds six measured pairs with interstitial guests in Nb and Ta 8 to 80% too weakly, which met our mark for two interstitials, and missed it for an interstitial with a substitutional guest. Compounds haven't been checked. In three tests in Al and Cu, a larger cell moved r²SCAN's values by 0.001 to 0.08 eV (2 to 60%)."], "members": [{"member": "Al (in place of Rh)", "note": "r²SCAN's are 1.76 Å apart. Its own record lists doubts.", "r²SCAN": 0.856, "PBEsol": 0.858, "RPBE": 0.799}, {"member": "C (between the sites)", "note": "r²SCAN's are 2.24 Å apart. Its own record lists doubts.", "r²SCAN": -1.415, "PBEsol": -1.401, "RPBE": -1.307}, {"member": "Cl (in place of Rh)", "note": "r²SCAN's are 2.30 Å apart. Its own record lists doubts.", "r²SCAN": 0.983, "PBEsol": 1.112, "RPBE": 1.002}, {"member": "Cu (in place of Rh)", "note": "r²SCAN's are 1.84 Å apart.", "r²SCAN": 0.344, "PBEsol": 0.374, "RPBE": 0.294}, {"member": "F (off-centre in a vacancy of Rh)", "note": "r²SCAN's are 2.22 Å apart. Its own record lists doubts.", "r²SCAN": 1.224, "PBEsol": 1.349, "RPBE": 1.179}, {"member": "H (between the sites)", "note": "r²SCAN's are 2.20 Å apart.", "r²SCAN": -0.087, "PBEsol": -0.137, "RPBE": -0.086}, {"member": "Mn (in place of Rh)", "note": "r²SCAN's are 1.81 Å apart.", "r²SCAN": 0.611, "PBEsol": 0.808, "RPBE": 0.656}, {"member": "N (between the sites)", "note": "r²SCAN's are 2.30 Å apart.", "r²SCAN": -1.064, "PBEsol": -1.149, "RPBE": -0.949}, {"member": "O (between the sites)", "note": "r²SCAN's are 2.23 Å apart. Its own record lists doubts.", "r²SCAN": -0.255, "PBEsol": -0.21, "RPBE": -0.189}, {"member": "Ru (in place of Rh)", "note": "r²SCAN's are 1.91 Å apart.", "r²SCAN": 0.14, "PBEsol": 0.139, "RPBE": 0.138}, {"member": "Ti (in place of Rh)", "note": "r²SCAN's are 1.87 Å apart. Its own record lists doubts.", "r²SCAN": 0.828, "PBEsol": 0.848, "RPBE": 0.797}], "agreement": {"margin": 0.02, "all methods": {"on_each_member's_sign": {"agree": 11, "disagree": 0}, "on_each_pair's_order": {"agree": 54, "disagree": 0, "too_close_to_tell": 1}}, "PBEsol against r²SCAN": {"on_each_member's_sign": {"agree": 11, "disagree": 0}, "on_each_pair's_order": {"agree": 54, "disagree": 0, "too_close_to_tell": 1}, "mean_difference": 0.0387, "mean_absolute_difference_as_percent_of_the_mean_size": 8.9, "mean_absolute_difference_in_changes_between_members_as_percent_of_their_mean_size": 9.6}, "RPBE against r²SCAN": {"on_each_member's_sign": {"agree": 11, "disagree": 0}, "on_each_pair's_order": {"agree": 54, "disagree": 0, "too_close_to_tell": 1}, "mean_difference": 0.0154, "mean_absolute_difference_as_percent_of_the_mean_size": 6.9, "mean_absolute_difference_in_changes_between_members_as_percent_of_their_mean_size": 7.4}}}]}